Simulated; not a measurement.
{"material": "amorphous SiO₂/largely crystalline HfO₂ with an oxide layer of 50% Lu and 50% Y", "family": "dipole layers between amorphous silica and largely crystalline hafnia", "design": {"dopant": "Lu", "codopant": "Y", "share": 50}, "added_cations_1e14_per_cm2": {"Lu": 3.63, "Y": 3.63}, "method": "Learned potentials made this structure. NEP89 quenched the two films, and PET-MAD relaxed them, and then, with every mass set to 25 u, melted the middle of the stack at 5000 K, held it at 3200 K for 4.5 ps, cooled it to 1400 K in 9 ps and then to 100 K, and relaxed it. r²SCAN at 500 eV (PAW, Γ point, dipole correction) then relaxed it for up to 12 steps, towards 0.12 eV/Å. Atoms tagged 0 stayed where the potentials put them, and those tagged 2 moved as one body. The undoped stacks' and crystalline oxides' values were calculated beforehand in the DFT code, with the same PAW files. A threshold shift is the vacuum step of a blank, which is the same stack with a layer of HfO₂, less this stack's.", "check_against_measurements": "This method missed its check: for six elements, differences between mean shifts were 0.32 V off, where 0.25 was allowed and predicting no change gives 0.44. That supports a large change's direction, and not its size. The other quantities are unchecked. No measured shift was compared for Lu. Measured with Y alone, in other stacks: −0.14 V for 0.1 nm of its oxide, and −0.22 V for 0.7 nm (Zheng et al., IEEE Transactions on Electron Devices, 2022).", "limits": "There is no silicon channel, gate metal or fixed charge, and the layer was put at the interface by hand. The potentials have no explicit long-range electrostatics. PET-MAD's energies favour large dipoles more than r²SCAN's do, so it probably exaggerates differences between layers. The slab's free faces can set its gap. The melt's height is fixed by an assumed volume for each oxide, which the added thickness mostly repeats.", "note": "This is one small glass. Its step scatters from glass to glass by 0.6 to 1.2 V, depending on the layer, so only the mean of many is a prediction. A state's shares are as the DFT code divides it among the atoms, and another division would give other shares.", "zero_of_the_shifts": "The blank only adds HfO₂ to HfO₂, which should shift nothing, yet its vacuum step lies 0.26 ± 0.05 V from that of the stack with no layer, for an unknown cause. So the zero of these shifts is unsure by about that much, and those from the blank were mostly more negative than the measured ones.", "threshold_shift_of_all_cells_V": {"mean": -0.373, "standard_error": 0.077, "cells": 128, "mean_from_the_stack_with_no_layer": -0.108}, "r2SCAN": {"vacuum_step_hafnia_less_silica_eV": -2.632, "slab_gap_eV": 3.343, "highest_filled_state_shares": {"Si": 0.04, "O": 0.92, "Hf": 0.0, "Lu": 0.04, "Y": 0.0}, "lowest_empty_state_shares": {"Si": 0.0, "O": 0.4, "Hf": 0.6, "Lu": 0.0, "Y": 0.0}, "threshold_shift_V": 1.105, "largest_force_left_eV_per_angstrom": 0.229, "dopants": {"Lu": {"effective_coordination_number": 4.93, "oxygen_bond_angstrom": 2.199, "share_of_its_oxygens_on_Si": 0.68, "share_of_its_oxygens_on_Hf": 0.32}, "Y": {"effective_coordination_number": 5.38, "oxygen_bond_angstrom": 2.26, "share_of_its_oxygens_on_Si": 0.28, "share_of_its_oxygens_on_Hf": 0.67}}, "Si_O_Si_bridges": 40, "oxygens_on_one_Si": 16, "O_O_bonds": 0}, "structure_from_the_learned_potentials": {"cell_angstrom": [10.5, 10.5, 29.0], "elements": "Si Si O O Si O Si O Si Si O O O O O O Si O O Si O O Si O O O O O Si O O O O Si O O Si Si O O Si O Si Si O O Si Si O O O O O O Si O O O O O O O Si O O Si O Si Si O O Si O O O Hf Hf O Hf Hf O Hf Hf O O O O O O Hf O O O O O O O O O Hf Hf O O O Hf Hf O O O Hf O O O O Hf O Hf O O Hf Hf O Hf Hf Hf Hf O O O O O Hf O Hf O O O O O Hf O O O Hf O O Lu O Lu Y Lu O Y O Y O O O O Y O Lu O O", "tags": "10101111000111100010000110110000000110011110001110101001110001100001000111221222111212212211122122212112111212222121112212112121112222112121112211111111111111111111", "positions_angstrom": [[2.597, 5.539, 15.309], [3.743, 7.962, 6.096], [0.889, 6.907, 12.827], [6.683, 7.696, 7.991], [1.296, 5.353, 12.748], [1.259, 7.771, 9.468], [5.995, 8.436, 11.047], [2.698, 5.604, 9.131], [7.82, 4.75, 7.149], [2.595, 2.684, 7.425], [5.491, 1.182, 6.262], [5.407, 5.049, 12.824], [2.894, 5.518, 12.211], [4.942, 7.268, 14.052], [6.273, 9.59, 9.939], [7.615, 5.301, 8.667], [2.109, 6.927, 8.405], [10.08, 1.79, 8.261], [6.242, 6.941, 10.384], [6.416, 6.373, 8.875], [4.412, 10.348, 8.224], [3.906, 3.559, 7.744], [4.159, 0.345, 6.688], [7.086, 8.686, 12.272], [4.483, 8.51, 11.633], [9.396, 4.462, 6.985], [8.993, 2.411, 12.546], [4.695, 0.914, 10.828], [6.806, 7.455, 6.379], [1.114, 6.364, 7.273], [6.284, 1.548, 8.758], [2.072, 2.208, 8.861], [2.573, 7.153, 5.243], [4.028, 4.717, 8.865], [5.128, 5.672, 8.212], [0.342, 1.833, 10.797], [10.492, 8.809, 9.304], [6.64, 1.864, 7.193], [7.368, 5.939, 6.123], [3.679, 3.039, 12.603], [1.34, 1.307, 14.605], [8.215, 0.28, 14.002], [0.034, 2.691, 12.13], [9.496, 8.738, 6.451], [3.752, 9.564, 5.796], [1.523, 3.654, 6.752], [8.011, 1.901, 13.788], [0.74, 1.362, 9.295], [4.484, 4.29, 10.375], [0.493, 5.216, 5.056], [0.387, 4.29, 11.941], [6.892, 3.44, 6.916], [8.744, 5.853, 19.238], [9.544, 8.254, 8.012], [1.056, 6.641, 5.681], [9.68, 8.9, 10.657], [0.8, 10.252, 9.131], [0.982, 2.22, 13.328], [3.296, 7.754, 7.66], [2.926, 1.389, 6.534], [8.011, 1.134, 6.796], [0.941, 2.212, 15.989], [4.176, 4.382, 11.969], [10.473, 7.84, 5.498], [5.292, 7.533, 5.763], [9.605, 1.288, 6.767], [10.063, 10.273, 6.386], [5.367, 0.378, 9.484], [0.107, 3.94, 6.048], [7.954, 8.522, 5.909], [10.096, 2.412, 5.659], [5.354, 5.71, 14.327], [3.441, 8.848, 19.453], [8.594, 8.94, 19.55], [1.884, 3.958, 22.127], [8.603, 0.456, 23.509], [9.87, 3.692, 16.287], [4.602, 7.462, 21.934], [3.357, 0.459, 23.519], [6.018, 2.208, 22.408], [6.139, 7.457, 18.243], [4.074, 0.364, 16.134], [1.842, 2.148, 18.079], [9.854, 3.961, 21.923], [0.413, 3.799, 18.164], [9.853, 0.459, 21.927], [4.653, 2.212, 23.885], [5.881, 9.276, 20.261], [4.602, 0.462, 21.931], [0.77, 5.709, 22.409], [0.518, 5.492, 20.333], [0.505, 9.342, 20.231], [1.42, 4.836, 14.332], [9.852, 7.46, 21.924], [1.883, 7.46, 22.129], [3.51, 2.032, 17.04], [9.901, 2.211, 23.883], [7.461, 9.21, 23.933], [7.46, 5.704, 23.938], [7.049, 9.306, 18.3], [6.018, 9.209, 22.411], [8.663, 2.537, 15.178], [0.141, 8.744, 16.844], [2.21, 2.209, 23.944], [9.882, 7.407, 19.839], [9.659, 0.54, 19.733], [0.405, 2.203, 20.213], [2.211, 9.209, 23.943], [2.786, 3.595, 19.226], [3.355, 7.459, 23.521], [7.132, 0.458, 22.117], [4.603, 3.966, 21.933], [1.882, 0.459, 22.131], [8.468, 3.628, 17.74], [0.77, 2.208, 22.412], [5.403, 2.158, 20.115], [9.554, 3.869, 19.754], [2.602, 0.673, 19.214], [9.902, 9.205, 23.883], [8.606, 7.455, 23.51], [1.603, 9.302, 18.303], [7.459, 2.206, 23.932], [4.392, 0.231, 19.814], [1.8, 5.398, 18.714], [0.769, 9.208, 22.412], [4.857, 7.443, 19.8], [7.133, 3.959, 22.119], [9.045, 8.297, 14.327], [1.065, 7.306, 18.684], [0.379, 0.556, 18.074], [7.129, 7.456, 22.125], [3.355, 3.958, 23.52], [9.901, 5.706, 23.88], [8.606, 3.956, 23.508], [5.833, 4.123, 18.158], [8.36, 2.244, 20.009], [4.652, 5.709, 23.895], [3.592, 5.968, 19.295], [2.209, 5.709, 23.94], [4.667, 4.138, 19.753], [5.291, 10.279, 14.67], [5.849, 5.697, 20.389], [4.654, 9.211, 23.889], [6.015, 5.706, 22.416], [2.891, 9.54, 16.816], [0.436, 10.476, 14.536], [4.721, 1.288, 12.877], [6.639, 5.804, 15.278], [9.108, 9.377, 12.565], [6.688, 8.598, 14.485], [3.153, 7.629, 12.922], [8.293, 0.501, 18.04], [6.888, 2.19, 18.364], [7.584, 8.966, 16.466], [0.134, 7.25, 15.241], [2.433, 7.113, 14.975], [5.498, 0.241, 18.014], [6.494, 2.213, 13.467], [2.936, 0.963, 14.516], [7.314, 5.638, 17.378], [9.454, 5.574, 16.092], [9.381, 10.238, 16.034], [4.085, 4.982, 15.09], [2.004, 5.244, 16.757]]}, "structure_after_r2SCAN": {"cell_angstrom": [10.5, 10.5, 29.0], "elements": "Si Si O O Si O Si O Si Si O O O O O O Si O O Si O O Si O O O O O Si O O O O Si O O Si Si O O Si O Si Si O O Si Si O O O O O O Si O O O O O O O Si O O Si O Si Si O O Si O O O Hf Hf O Hf Hf O Hf Hf O O O O O O Hf O O O O O O O O O Hf Hf O O O Hf Hf O O O Hf O O O O Hf O Hf O O Hf Hf O Hf Hf Hf Hf O O O O O Hf O Hf O O O O O Hf O O O Hf O O Lu O Lu Y Lu O Y O Y O O O O Y O Lu O O", "tags": "10101111000111100010000110110000000110011110001110101001110001100001000111221222111212212211122122212112111212222121112212112121112222112121112211111111111111111111", "positions_angstrom": [[2.392, 5.15, 15.066], [3.743, 7.962, 6.096], [0.726, 6.509, 12.537], [6.683, 7.696, 7.991], [1.131, 4.961, 12.491], [1.257, 7.736, 9.496], [5.915, 8.436, 10.997], [2.721, 5.627, 9.164], [7.82, 4.75, 7.149], [2.595, 2.684, 7.425], [5.491, 1.182, 6.262], [5.288, 4.631, 12.707], [2.754, 5.117, 12.057], [4.754, 6.899, 13.771], [6.251, 9.566, 9.888], [7.615, 5.301, 8.667], [2.109, 6.927, 8.405], [10.08, 1.79, 8.261], [6.174, 6.924, 10.384], [6.416, 6.373, 8.875], [4.412, 10.348, 8.224], [3.906, 3.559, 7.744], [4.159, 0.345, 6.688], [7.005, 8.718, 12.196], [4.398, 8.503, 11.611], [9.396, 4.462, 6.985], [8.941, 1.63, 12.32], [4.615, 0.854, 10.736], [6.806, 7.455, 6.379], [1.114, 6.364, 7.273], [6.284, 1.548, 8.758], [2.072, 2.208, 8.861], [2.573, 7.153, 5.243], [4.028, 4.717, 8.865], [5.128, 5.672, 8.212], [0.433, 1.456, 10.736], [10.522, 8.8, 9.261], [6.64, 1.864, 7.193], [7.368, 5.939, 6.123], [3.534, 2.662, 12.503], [1.196, 0.858, 14.398], [8.077, 0.119, 14.263], [-0.067, 2.27, 12.004], [9.496, 8.738, 6.451], [3.752, 9.564, 5.796], [1.523, 3.654, 6.752], [7.894, 1.627, 13.663], [0.792, 1.251, 9.185], [4.442, 4.085, 10.296], [0.493, 5.216, 5.056], [0.148, 3.887, 11.775], [6.892, 3.44, 6.916], [8.557, 5.196, 18.996], [9.544, 8.254, 8.012], [1.056, 6.641, 5.681], [9.746, 8.996, 10.628], [0.886, 10.165, 8.9], [0.869, 1.935, 13.255], [3.296, 7.754, 7.66], [2.926, 1.389, 6.534], [8.011, 1.134, 6.796], [0.765, 1.635, 15.822], [4.053, 3.99, 11.857], [10.473, 7.84, 5.498], [5.292, 7.533, 5.763], [9.605, 1.288, 6.767], [10.063, 10.273, 6.386], [5.37, 0.365, 9.437], [0.107, 3.94, 6.048], [7.954, 8.522, 5.909], [10.096, 2.412, 5.659], [5.166, 5.365, 14.144], [3.296, 8.189, 19.154], [8.438, 8.286, 19.261], [1.682, 3.279, 21.813], [8.401, -0.222, 23.195], [9.872, 3.36, 16.004], [4.4, 6.784, 21.62], [3.154, -0.22, 23.205], [5.815, 1.529, 22.095], [6.001, 6.816, 17.964], [3.926, -0.174, 15.938], [1.643, 1.514, 17.91], [9.652, 3.282, 21.609], [0.293, 3.214, 17.931], [9.651, -0.219, 21.613], [4.45, 1.533, 23.571], [5.712, 8.614, 19.963], [4.4, -0.216, 21.617], [0.568, 5.03, 22.095], [0.352, 4.855, 20.038], [0.33, 8.678, 19.944], [1.199, 4.469, 14.088], [9.649, 6.781, 21.61], [1.681, 6.782, 21.815], [3.348, 1.449, 16.916], [9.699, 1.532, 23.569], [7.259, 8.531, 23.619], [7.258, 5.026, 23.624], [6.898, 8.66, 18.025], [5.815, 8.53, 22.097], [8.618, 2.672, 14.682], [0.109, 8.124, 16.512], [2.008, 1.53, 23.63], [9.724, 6.753, 19.539], [9.495, -0.119, 19.438], [0.252, 1.532, 19.895], [2.009, 8.531, 23.63], [2.602, 2.988, 19.021], [3.153, 6.78, 23.207], [6.93, -0.22, 21.803], [4.4, 3.287, 21.619], [1.68, -0.22, 21.817], [8.395, 3.024, 17.4], [0.568, 1.53, 22.098], [5.267, 1.5, 19.797], [9.377, 3.248, 19.435], [2.416, 0.009, 19.012], [9.7, 8.526, 23.569], [8.404, 6.776, 23.196], [1.48, 8.646, 18.013], [7.257, 1.528, 23.618], [4.238, -0.419, 19.499], [1.659, 4.785, 18.43], [0.567, 8.529, 22.098], [4.696, 6.774, 19.477], [6.931, 3.28, 21.805], [8.93, 8.078, 14.062], [0.919, 6.676, 18.429], [0.218, -0.119, 17.786], [6.927, 6.778, 21.811], [3.153, 3.28, 23.206], [9.699, 5.027, 23.566], [8.403, 3.277, 23.194], [5.716, 3.482, 17.828], [8.204, 1.612, 19.692], [4.45, 5.031, 23.581], [3.505, 5.316, 18.814], [2.007, 5.031, 23.626], [4.521, 3.47, 19.4], [5.238, 9.867, 14.553], [5.657, 5.023, 20.085], [4.452, 8.532, 23.576], [5.813, 5.028, 22.102], [2.8, 8.938, 16.572], [0.267, 10.06, 14.167], [4.602, 0.888, 12.771], [6.475, 5.531, 15.048], [9.061, 9.501, 12.501], [6.59, 8.149, 14.279], [2.989, 7.324, 12.659], [8.145, -0.143, 17.778], [6.775, 1.573, 18.018], [7.548, 8.276, 16.258], [-0.096, 6.772, 14.824], [2.243, 6.715, 14.713], [5.361, -0.39, 17.719], [6.39, 1.881, 13.266], [2.776, 0.461, 14.329], [7.191, 5.059, 17.071], [9.299, 5.217, 15.964], [9.299, 9.66, 15.873], [3.911, 4.644, 14.944], [1.699, 4.708, 16.447]]}, "run_times": ["melt and quench of 2 cells with the learned potential PET-MAD, 64 runs (164 atoms): 2,047 to 5,212 s each on 4 vCPUs (AMD EPYC, Intel Xeon).", "r²SCAN relaxation, 128 runs (164 atoms): 135 to 1,045 s each on 16 vCPUs (AMD EPYC, Intel Xeon).", "HSE06 single point, 4 runs (164 atoms): 810 to 1,024 s each on 16 vCPUs (Intel Xeon)."]}